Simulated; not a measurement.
{"film": "amorphous In–Ga oxide (In:Ga = 1:2)", "defect": "one added H", "method": "Plane-wave PAW DFT in VASP 6.6.1, with the potentials In_d, Ga_d_GW, Zn, O and H, at 450 eV, in a periodic amorphous cell of about 72 metal atoms, made self-consistent at the one k-point (¼, ¼, ¼). Each run begins with a rough one in PBEsol, which in a charged cell gives a BRMIX warning, as it starts from neutral atoms. Every run is a single point at a structure that r²SCAN relaxed in our DFT code, in a cell that a learned potential had quenched. A defect's structure is a minimum from a search about one site. It needn't be the lowest there, nor its charge the stable one. The cell has one defect for about 100 O, and a uniform background cancels any charge. Its O are matched to the perfect film's by the least movement, which also names any vacant site, and a distance from the defect is from the nearest of that site and its H. r²SCAN and LAK are meta-GGAs, and HSE06 is a screened hybrid. A shift is a core electron's binding energy, as XPS sees it, less its element's mean in the perfect cell. An initial-state shift has no hole, and is that of the depth of r²SCAN's 1s level, for the metals too. A shift with the hole comes from the cost in total energy of taking an electron from one atom's O 1s, In 3d, Ga 2p or Zn 2p shell and out of the cell, while the valence electrons relax, without spin, and the atoms and the other core electrons are held. That cost less the 1s level's depth is set against its mean over eight O, or two atoms of that metal, drawn at random from the perfect cell, and the difference is added to the initial-state shift. A defect's cell is aligned with the perfect one on the levels of the half of the atoms that lie furthest from the defect. The atoms described are any hydroxyl's O, the nearest metal to any H on metal and, where electrons are trapped, the nearby metal or pair of metals whose spheres gain most s electrons in r²SCAN. Beside an H, those must also match the metals that hold the electrons in our DFT code. If that leaves no O or no metal, the most changed one is added, which is that within 4 Å whose 1s level the defect moves most, up or down. In, Ga and Zn count as bonded to O within 2.65, 2.35 and 2.5 Å, and to H within 2.45, 2.2 and 2.25, and H to O within 1.3.", "film's_making": "The film is modelled by 8 cubic, periodic and stoichiometric cells of 180 atoms, with no surface and no hydrogen of their own. A learned potential cooled each from a melt, at 10 K/ps from 1,900 to 700 K, at no pressure. r²SCAN relaxed the cells to zero pressure, though a cube keeps a shear stress of about 1 GPa, and aged them: it put a vacancy (neutral, and +2) or a proton at each O, or a hydride beside each metal atom, relaxed, undid that and relaxed again, and kept any form that was over 0.04 eV lower with no O–O or metal–metal bond. A wider search can still find lower ones. A sputtered or ALD film isn't made so, and its structure may differ.", "known_errors": "An initial-state shift can have the wrong sign beside a defect: in our first 450 or so defects, r²SCAN's hole added 0.4 to 1.0 eV at a hydroxyl, and took 0.3 to 1.0 eV from a metal with trapped electrons, 0.2 ± 0.1 from a hydride's metal and 0.1 ± 0.2 from an O beside a vacancy. Beside a charged defect that was alone, with no free carriers, the shifts would be roughly 0.2 eV higher for each positive charge and lower for each negative one, which can be 100% of them, and that isn't added. The few drawn atoms leave the zero of the shifts with a hole unsure by about 0.04 eV, or 8% of a shift of 0.5 eV. In five defects' cells, a cutoff of 600 eV or four k-points moved r²SCAN's shifts by at most 0.01 eV, or 2% of their mean size. Between gases, such shifts were within about 5% of those of PySCF with all electrons, though each metal had only two or three gases. No larger cell was tried, and no second code has repeated a film.", "lab_check": "Against hydroxyls' measured O 1s shifts in eight crystalline hydroxides and oxyhydroxides, r²SCAN's were 14% (0.16 eV) off on average, mostly too small, which passes our bar of 25%. LAK's and HSE06's were 12% off. In amorphous InGaZnO₄, ZnGa₂O₄ and ZnAl₂O₄, seven separations of O 1s from a metal's line, less the same in that metal's own oxide, were 92% (0.23 eV) off in r²SCAN, which misses that bar, though the sources themselves scatter by 0.1 to 0.3 eV. The shifts of metal–metal bonds in GaSe and InSe had the right sign and were 33% too small, but are too few for a test. No shift at a vacancy or a hydride was checked.", "series": "XPS shifts: added H atoms in amorphous In–Ga oxide (In:Ga = 1:2)", "cell": {"name": "cell 5, site 92", "atoms_with_no_defect": "In24 Ga48 O108", "side_Å": 13.04, "film's_density_g/cm³": 5.82}, "charge": "+1", "hydrogen_is": "a hydroxyl", "atoms_within_4_Å_of_the_defect_or_described_below,_by_their_numbers_in_this_cell,_xyz_in_Å": "H 180: 0.00 0.00 0.00; O 136: 0.33 -0.76 0.57; O 94: -0.60 1.23 -0.69; Ga 37: -1.38 -0.12 -1.85; In 5: 1.80 0.63 1.52; O 91: -0.28 -1.71 -1.96; In 15: -1.79 -1.34 1.39; Ga 24: 0.41 -2.64 -0.32; O 131: -2.56 -1.07 -0.61; In 13: -1.27 2.36 1.03; O 153: 2.57 1.30 -0.25; O 89: 0.27 1.68 2.38; In 17: 1.11 1.99 -1.86; O 137: 0.09 0.59 -3.16; O 154: -2.57 0.75 1.84; O 92: -0.75 -3.17 1.05; O 169: 2.07 -2.94 0.54; O 85: 2.02 -0.89 2.95; In 9: 1.40 -1.19 -3.22; O 121: -1.14 -1.07 3.37; O 80: 2.68 0.49 -2.67; O 176: -2.72 0.74 -2.75", "atoms": [{"line": "O 1s of atom 136", "is": "a hydroxyl's O", "neighbours_(and_how_many_O_each_metal_has)": "Ga at 2.09 Å (5 O), In at 2.23 Å (5 O), In at 2.35 Å (6 O); H at 1.007 Å", "from_the_defect_Å": 1.01, "in_the_perfect_film": "Ga at 1.95 Å (5 O), In at 2.14 Å (5 O), In at 2.23 Å (6 O)", "moved_from_there_Å": 0.31, "initial-state_shift_in_r²SCAN_eV": 0.25, "of_which_the_change_from_the_perfect_film_eV": 0.97, "shift_with_the_hole_eV": {"r²SCAN": 0.61, "LAK": 0.72, "HSE06": 0.59}}, {"line": "Ga 2p of atom 24", "is": "the most changed metal within 4 Å", "neighbours": "O at 1.87, 1.90, 1.98, 2.00 and 2.09 Å; nearest metal In at 3.08 Å", "from_the_defect_Å": 2.7, "in_the_perfect_film": "O at 1.88, 1.91, 1.95, 2.01 and 2.06 Å; nearest metal In at 2.99 Å", "moved_from_there_Å": 0.08, "initial-state_shift_in_r²SCAN_eV": -0.04, "of_which_the_change_from_the_perfect_film_eV": 0.24, "shift_with_the_hole_eV": {"r²SCAN": -0.03, "LAK": 0.01, "HSE06": -0.03}}], "other_atoms_within_4_Å": {"columns": "the atom (and its neighbours), its distance from the defect in Å, its initial-state shift in r²SCAN, and the change in that from the perfect film, in eV", "rows": ["O 94 (In2Ga, was In3Ga) 1.53 -0.12 0.20", "Ga 37 (5 O) 2.31 -0.08 0.13", "In 5 (5 O) 2.44 -0.06 0.06", "O 91 (InGa3) 2.62 0.34 0.22", "In 15 (6 O) 2.63 -0.47 0.24", "O 131 (InGa2) 2.84 -0.45 0.12", "In 13 (6 O) 2.88 -0.09 0.18", "O 153 (In2Ga2) 2.89 0.34 -0.03", "O 89 (In3) 2.93 -0.31 0.02", "In 17 (6 O) 2.95 0.12 -0.14", "O 137 (In3Ga) 3.22 -0.36 -0.09", "O 154 (In4) 3.25 0.05 0.12", "O 92 (In2Ga) 3.42 -0.75 0.14", "O 169 (InGa2) 3.64 -0.17 0.01", "O 85 (In3Ga) 3.69 0.36 -0.07", "In 9 (6 O) 3.71 0.07 0.07", "O 121 (In2Ga) 3.72 0.11 0.05", "O 80 (In3Ga) 3.81 0.19 0.14", "O 176 (In2Ga) 3.94 -0.09 0.24"]}, "initial-state_shifts_in_r²SCAN_of_the_cell's_107_O_other_than_a_hydroxyl's": {"mean_change_from_the_perfect_film_of_the_13_within_4_Å_eV": 0.08, "greatest_eV": {"here": 0.92, "at_the_same_sites_in_the_perfect_film": 0.82}, "number_over_+0.8_eV": {"here": 2, "at_the_same_sites_in_the_perfect_film": 2}}, "rough_addition_to_the_shifts_beside_the_defect_if_it_were_alone,_with_no_background_or_free_carriers,_as_a_point_charge_in_the_film's_calculated_static_permittivity_eV": 0.2, "mean_seconds_for_one_hole_on_16_vCPUs,_with_the_last_two_starting_from_r²SCAN's_orbitals": {"the start in PBEsol": 276, "r²SCAN": 384, "LAK": 520, "HSE06": 2978}, "run_times": ["r²SCAN ground state, with core levels and field gradients, in VASP, 2 runs (180 to 181 atoms): 662 to 701 s each on 16 vCPUs (AMD EPYC, Intel Xeon).", "single points with a core hole in r²SCAN, then LAK, then HSE06, in VASP, 2 runs (181 atoms): 4,047 to 4,274 s each on 16 vCPUs (Intel Xeon).", "LAK ground state, with core levels and field gradients, in VASP (181 atoms): 802 s on 16 vCPUs (Intel Xeon).", "HSE06 ground state, with core levels and field gradients, in VASP (181 atoms): 4,037 s on 16 vCPUs (AMD EPYC)."]}